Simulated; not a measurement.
{"formula": "K2LiTiBr6", "space_group": "P2_1/c", "property": "orbital make-up of the electronic states", "method": {"name": "r²SCAN+U+rVV10 (U = 1.4 eV on Ti), with Löwdin's projections of the states", "program": "our DFT code", "known_error": "In our tests on eleven compounds of Cr to Ni, VASP's U, which acts on other orbitals than our DFT code's, gave the d states 1 to 9 points more of the valence edge, in one made the lowest empty state another band's, and moved the d states' centre up by up to 0.4 eV and the anion's p down by up to 0.6 in the five where those were compared, while another choice of orbitals often changes a share by 10 to 60% of itself."}, "notes": ["Our DFT code projects the states on free atoms' orbitals, made orthogonal by Löwdin's method, and our own script averages over energy, so counts and shares are approximate.", "A shell's centre is the mean energy of the middle 80% of its filled states, over all its element's atoms, and its marks are the means around their 10% and 90% points. Its count includes its share of the bonds, so a formally empty shell has one too.", "Energies are from the valence-band top, and states are counted down to −17 eV. A shell may have gaps between its marks, so its centre is a mean and needn't be a level. Weight in a distant band can pull a mark far out, and the centre too.", "The U lowers the filled states of the shell that it acts on and raises the empty ones, so these figures depend on its size.", "The shares of the highest filled and the lowest empty state are means over any states that are degenerate with them. Those within 0.3 eV can differ, since a flatter band nearby can outweigh that state.", "The rest of the states lies in shells that aren't named, such as most elements' outer s, or in no orbital, as between the atoms. Most metals' empty p shells aren't projected on, so their neighbours' counts and shares take in part of that weight.", "These states are calculated without spin–orbit coupling, which would split Br 4p.", "The remaining notes are on the crystal's structure and ground state.", "In our tests on five chlorides and bromides, the gap in r²SCAN with a U was up to 1.5 eV too narrow.", "r²SCAN+U+rVV10 can choose the wrong magnetic order, or give one to a crystal that really has none.", "A U can give moments to a compound with one d electron that really has none, as it does the metal SrVO₃, and VO₂, whose ions really pair."], "caution": "The crystal's structure or ground state is in some doubt; see the notes after the results.", "values": {"filled_shells": {"K 3p": {"electrons_per_atom": 6.0, "centre_eV": -12.71, "lower_mark_eV": -12.8, "upper_mark_eV": -12.7}, "Ti 3d": {"electrons_per_atom": 2.4, "centre_eV": -2.13, "lower_mark_eV": null, "upper_mark_eV": -0.1}, "Br 4p": {"electrons_per_atom": 5.6, "centre_eV": -2.28, "lower_mark_eV": -3.6, "upper_mark_eV": -1.2}}, "shares_within_0.3_eV_of_the_valence_band_top_percent": {"Ti 3d": 70, "Br 4p": 28, "the rest": 2}, "shares_within_0.3_eV_of_the_conduction_band_bottom_percent": {"Ti 3d": 87, "Br 4p": 11, "the rest": 2}, "shares_of_the_highest_filled_state_percent": {"Ti 3d": 67, "Br 4p": 32, "the rest": 1}, "shares_of_the_lowest_empty_state_percent": {"Ti 3d": 87, "Br 4p": 10, "the rest": 3}, "other_spins_edge_below_the_valence_band_top_eV": 1.03, "other_spins_edge_above_the_conduction_band_bottom_eV": 0.69, "top_and_bottom_have_opposite_spins": false}, "structure": {"cell": {"a": 7.21, "b": 7.491, "c": 12.652, "beta": 124.82}, "sites": [["K", "4e", 0.2277, 0.069, 0.7517], ["Li", "2a", 0, 0, 0], ["Ti", "2d", 0.5, 0, 0.5], ["Br", "4e", 0.1681, 0.1938, 0.4623], ["Br", "4e", 0.2697, 0.7077, 0.4645], ["Br", "4e", 0.3337, 0.0042, 0.2572]], "relaxed_in": "r²SCAN+U+rVV10 (U = 1.4 eV on Ti)", "starting_structure": "a calculated one from the Alexandria database"}, "ground_state": {"method": "r²SCAN+U+rVV10", "program": "our DFT code", "energy_above_hull_meV_per_atom": 0, "magnetic_order": "ferromagnetic", "kind_of_order_is_decided_in_this_method": false}, "notes_on_the_results": {"notes": ["Part of Ti 3d lies far down, among the s bands, which pull its lower mark down to −5.4 eV, so that isn't given as a value.", "The highest energy at which K 3p holds most of the states is −12.60 eV, and the next band begins 7.90 eV above that.", "The remaining notes are on the crystal's structure and ground state.", "The magnetic order is undecided, since the lowest states are too close to rank with confidence. The spins lie 7.2 Å or more apart and hardly couple, so they would be paramagnetic at all but the lowest temperatures.", "The gap depends on the order: in r²SCAN+U+rVV10 and on the same k-points, another state, with opposed spins and no net moment, has a gap that is 0.07 eV wider.", "The electrons with a U may settle in several states, and this is the lowest that a search found in this cell."]}, "run_times": {"this_property": ["Our DFT code, r²SCAN+U+rVV10 single point with density of states (20 atoms, 48 k-points, 384-point k-mesh for the density of states, spin-polarised): 87 s on 16 vCPUs (AMD EPYC)."]}}